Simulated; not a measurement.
{"formula": "WPd4Cu", "space_group": "Pmmm", "property": "relaxed structure and formation energy", "method": {"name": "r²SCAN", "program": "dft", "known_error": "On alloys and other crystals with few anions or none in our tests, it missed measured formation enthalpies by 0.05 eV per atom and volumes by 1.5% on average. Its competing phases and elements may have used any of our builds. Put on one zero, their energies agreed within 0.13 meV per atom in nine of ten, but about one magnetic run in fifty ended in another state."}, "notes": ["A learned potential took the relaxation's first steps, and DFT finished it. No distortion of lower symmetry was looked for, except any that an order of spins or orbitals brings, so the crystal may be unstable against one.", "The values with spin–orbit coupling rest on a further run, with no atom moved. All the others leave it out.", "The hull is built from a list of measured and predicted phases of these elements, in the same method. Most of those were relaxed by a learned potential and then loosely by DFT, which in a few left the potential's cell as it was.", "In our tests the cohesive energies of 22 transition metals missed by 0.4 eV per atom on average, and a compound carries its elements' errors in proportion.", "The states at the Fermi level are averaged over about 0.1 eV.", "A label such as Pd1 counts that element's sites, in the structure's order.", "The formation energy is relative to bcc W, fcc Pd (ferromagnetic in r²SCAN, unlike the real metal; the moments lower that metal by about 10 meV per Pd atom) and fcc Cu.", "Our list of phases has no other structure of this formula, so none was compared."], "structure": {"cell": {"a": 2.746, "b": 3.921, "c": 8.044}, "sites": [["W", "1a", 0, 0, 0], ["Pd", "2q", 0, 0, 0.3338], ["Pd", "2t", 0.5, 0.5, 0.1667], ["Cu", "1h", 0.5, 0.5, 0.5]], "relaxed_in": "r²SCAN", "before_relaxation": {"source": "a calculated one from the Alexandria database", "space_group": "Pmmm", "cell": {"a": 2.769, "b": 3.962, "c": 8.16}, "sites": [["W", "1a", 0, 0, 0], ["Pd", "2q", 0, 0, 0.3333], ["Pd", "2t", 0.5, 0.5, 0.1661], ["Cu", "1h", 0.5, 0.5, 0.5]]}}, "values": {"formation_energy_eV_per_atom": -0.058, "energy_above_hull_meV_per_atom": 43, "cohesive_energy_eV_per_atom": 4.77, "band_gap_eV": 0.0, "states_at_fermi_level_per_eV_per_atom": 0.52, "unenhanced_sommerfeld_coefficient_mJ_per_K2_per_mol_of_atoms": 1.22, "density_g_per_cm3": 12.91, "volume_Å3_per_atom": 14.43, "magnetic_order": "none", "formation_energy_with_spin_orbit_eV_per_atom": -0.051, "band_gap_with_spin_orbit_eV": 0.0, "states_at_fermi_level_with_spin_orbit_per_eV_per_atom": 0.52, "dimensions_of_bonding": 3, "is_polar": false, "nearest_neighbours_Å": {"Pd–Pd": 2.67, "Pd–Cu": 2.68, "W–Pd": 2.69}, "neighbours": {"W": "10 Pd (2 at 2.69 and 8 at 2.74 Å) and 2 W at 2.75 Å [cuboctahedron]", "Pd1": "7 Pd (1 at 2.67, 4 at 2.74 and 2 at 2.75 Å), 1 W at 2.69 Å and 4 Cu at 2.74 Å [cuboctahedron]", "Pd2": "1 Cu at 2.68 Å, 7 Pd (1 at 2.68, 4 at 2.74 and 2 at 2.75 Å) and 4 W at 2.74 Å [cuboctahedron]", "Cu": "10 Pd (2 at 2.68 and 8 at 2.74 Å) and 2 Cu at 2.75 Å [cuboctahedron]"}, "lowest_mixture_of_other_formulas": [{"formula": "WPd8", "space_group": "I4/mmm", "share_of_atoms": 0.562, "formation_energy_eV_per_atom": -0.107, "structure_is_from": "Alexandria"}, {"formula": "PdCu", "space_group": "Pm-3m", "share_of_atoms": 0.333, "formation_energy_eV_per_atom": -0.124, "structure_is_from": "the Materials Project"}, {"formula": "W", "share_of_atoms": 0.104}], "energy_above_that_mixture_meV_per_atom": 43}, "notes_on_the_results": {"notes": ["No lower state came from starting with parallel or opposed spins."]}, "run_times": {"relaxation_and_ground_state": ["The learned potential PET-MAD, first guess at the structure, which DFT may not use (6 atoms): 13 s on 4 vCPUs (AMD EPYC).", "r²SCAN single point, 12 runs: from 7 s (6 atoms, 96 k-points, spin-polarised) to 29 s (12 atoms, 216 k-points, spin-polarised, light settings) on 4 vCPUs (AMD EPYC), summing to 3.5 min.", "r²SCAN relaxation (6 atoms, 420 k-points, 5 steps): 22 s on 4 vCPUs (AMD EPYC).", "r²SCAN relaxation (6 atoms, 1,050 k-points, 4 steps): 13 s on 16 vCPUs (AMD EPYC).", "r²SCAN single point with band energies (6 atoms, 512 k-points, bands at 412 k-points): 8 s on 16 vCPUs (AMD EPYC).", "r²SCAN single point with density of states (6 atoms, 216 k-points, 1,728-point k-mesh for the density of states): 15 s on 4 vCPUs (AMD EPYC).", "r²SCAN+SOC single point with density of states (6 atoms, 216 k-points, 1,728-point k-mesh for the density of states): 27 s on 16 vCPUs (AMD EPYC).", "Together these used 30 vCPU-minutes."]}}